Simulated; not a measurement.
{"formula": "LaMnInTe3", "space_group": "Cmcm", "property": "relaxed structure and formation energy", "method": {"name": "r²SCAN+rVV10", "program": "dft"}, "notes": ["A learned potential took the relaxation's first steps, and DFT finished it. No distortion of lower symmetry was looked for, except any that an order of spins or orbitals brings, so the crystal may be unstable against one.", "The values with spin–orbit coupling rest on a further run, with no atom moved and the spins started along c. All the others leave it out.", "The hull is built from a list of measured and predicted phases of these elements, in the same method. Most of those were relaxed by a learned potential and then loosely by DFT, which in a few left the potential's cell as it was.", "In our tests the cohesive energies of 22 transition metals missed by 0.4 eV per atom on average, and a compound carries its elements' errors in proportion.", "A label such as Te1 counts that element's sites, in the structure's order.", "Our list of phases has no other structure of this formula, so none was compared.", "Its gap is called direct or indirect in the zone of the magnetic cell, which is twice as large as the crystal's primitive cell and folds its bands.", "Without a U, the gap in r²SCAN+rVV10 of a compound with moments on an open d shell can be several times too narrow.", "r²SCAN+rVV10 can choose the wrong magnetic order, or give one to a crystal that really has none."], "values": {"formation_energy_eV_per_atom": -0.97, "energy_above_hull_meV_per_atom": 105, "cohesive_energy_eV_per_atom": 3.94, "band_gap_eV": 1.18, "gap_is_direct": false, "least_direct_gap_eV": 1.26, "density_g_per_cm3": 5.63, "volume_Å3_per_atom": 34.01, "magnetic_order": "antiferromagnetic", "kind_of_order_is_decided_in_this_method": true, "net_moment_μB_per_formula_unit": 0.0, "formation_energy_with_spin_orbit_eV_per_atom": -0.962, "band_gap_with_spin_orbit_eV": 1.13, "dimensions_of_bonding": 3, "is_polar": false, "nearest_neighbours_Å": {"Mn–Te": 2.7, "La–Te": 3.21, "In–Te": 3.47}, "neighbours": {"La": "6 Te (4 at 3.21 and 2 at 3.23 Å) [LaTe₆ octahedron]", "Mn": "4 Te (2 at 2.70 and 2 at 2.78 Å) [MnTe₄ tetrahedron]", "In": "6 Te (4 at 3.47 and 2 at 3.54 Å) [InTe₆ trigonal prism]", "Te1": "2 Mn at 2.78 Å (109° apart), 2 La at 3.23 Å and 2 In at 3.54 Å", "Te2": "1 Mn at 2.70 Å, 2 La at 3.21 Å and 2 In at 3.47 Å"}, "shortest_distances_of_other_pairs_Å": {"La–Mn": 3.82, "Mn–In": 3.83}, "lowest_mixture_of_other_formulas": [{"formula": "LaInTe2", "space_group": "Amm2", "share_of_atoms": 0.667, "formation_energy_eV_per_atom": -1.328, "structure_is_from": "Alexandria"}, {"formula": "MnTe", "space_group": "P4/nmm", "share_of_atoms": 0.333, "formation_energy_eV_per_atom": -0.568, "structure_is_from": "our own calculations"}], "energy_above_that_mixture_meV_per_atom": 105}, "structure": {"cell": {"a": 4.515, "b": 14.882, "c": 12.146}, "sites": [["La", "4a", 0, 0, 0], ["Mn", "4c", 0, 0.4655, 0.25], ["In", "4c", 0, 0.7576, 0.25], ["Te", "4c", 0, 0.0747, 0.25], ["Te", "8f", 0, 0.3577, 0.0709]], "relaxed_in": "r²SCAN+rVV10", "before_relaxation": {"source": "a calculated one from the Open Quantum Materials Database", "space_group": "Cmcm", "cell": {"a": 4.524, "b": 15.244, "c": 12.182}, "sites": [["La", "4a", 0, 0, 0], ["Mn", "4c", 0, 0.4663, 0.25], ["In", "4c", 0, 0.7571, 0.25], ["Te", "4c", 0, 0.0738, 0.25], ["Te", "8f", 0, 0.3609, 0.0729]]}}, "notes_on_the_results": {"notes": ["Through its 6 Te, La shares edges with 2 La, 4 Mn and 2 In, and corners with 2 La (La–Te–La 140°) and 8 In. Through its 4 Te, Mn shares edges with 4 La and 3 In, and corners with 2 Mn (Mn–Te–Mn 109°) and 2 In. Through its 6 Te, In shares faces with 2 In, edges with 2 La and 3 Mn, and corners with 8 La and 2 Mn.", "The formation energy is relative to double hcp La, antiferromagnetic δ-Mn (lower in r²SCAN+rVV10 than its usual form), fcc In and trigonal Te.", "The MnTe in the mixture lies 12 meV per atom below its usual form, which is in space group P6_3/mmc (COD 1537607)."], "on_the_method": {"known_error": "On compounds with a large volume per atom in our tests, it missed measured formation enthalpies by 0.06 eV per atom and volumes by 1.7% on average. Its competing phases and elements may have used any of our builds. Put on one zero, their energies agreed within 0.13 meV per atom in nine of ten, but about one magnetic run in fifty ended in another state."}}, "run_times": {"relaxation_and_ground_state": ["The learned potential PET-OMat, first guess at the structure, which DFT may not use (12 atoms): 8 s on 4 vCPUs (Intel Xeon).", "r²SCAN+rVV10 single point (12 atoms, 24 k-points, spin-polarised): 23 s on 4 vCPUs (AMD EPYC).", "r²SCAN+rVV10 single point, 12 runs (spin-polarised): from 9 s (12 atoms, 81 k-points, light settings) to 20 s (24 atoms, 40 k-points, light settings) on 16 vCPUs, summing to 3.0 min.", "r²SCAN+rVV10 relaxation, 4 runs (spin-polarised): from 15 s (12 atoms, 96 k-points, 2 steps) to 39 s (24 atoms, 12 k-points, 6 steps) on 16 vCPUs, summing to 1.9 min.", "r²SCAN+rVV10 single point with band energies, 5 runs (24 atoms, spin-polarised): from 41 s (8 k-points, bands at 15 k-points) to 2.4 min (48 k-points, bands at 40 k-points) on 16 vCPUs, summing to 7.2 min.", "r²SCAN+rVV10+SOC single point with band energies (24 atoms, 8 k-points, bands at 15 k-points): 89 s on 16 vCPUs (Intel Xeon).", "Together these used 3.7 vCPU-hours."]}}